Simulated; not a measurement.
{"material": "Ta2Se", "space_group": "P4/nmm (129)", "method": "Plane-wave PAW DFT in our DFT code, on a perfect, fully ordered crystal, which may really be disordered, or stable only at another pressure or temperature. The main method, r²SCAN, relaxed it at 0 K within its space group, and searched its primitive cell for a lower electronic or magnetic state. Its Fermi surface is in r²SCAN, PBEsol, LAK (the meta-GGA of Lebeda, Aschebrock and Kümmel), HSE06 and r²SCAN with spin–orbit coupling, all from that structure and any moments, with no further search. Spin–orbit coupling is left out unless it's named. The interpolated bands were cut into sheets at a row of energies, for a thermal mean at 295 K, and Chambers's formula was summed over the electrons' semiclassical orbits on them, without magnetic breakdown. Except in any section on phonons, the scattering isn't calculated. Every state is assumed to have either the same mean free path λ or the same relaxation time, whose size then cancels from the weak-field Hall coefficient.", "definitions": "The Hall tensor R is that of E = (R B) × J, and is negative for electrons. Its mean is a third of its trace. The Hall density is 1/|eR|, from that mean, and counts the carriers only for a single round pocket. ρλ is the resistivity times an equal path, and its mean is that of the mean conductivity. The Hall mobility is the size of the mean R over the mean resistivity, so in an anisotropic metal it mixes directions. It's left out where the anisotropy is extreme, or puts it above the mobility for every choice of axes. The ballistic conductance is per area of the named plane. x lies along a, y in the plane of a and b, and z at right angles to both.", "tests": "Our tests, as shares of a Hall tensor's largest component (or of 0.5e-10 m³/C, if that is more), for assumed scattering: in the main method, finer meshes and sheets moved about 4,000 metals' tensors at 0 K by a median 0.3%, about one in 100 by over 10%, and the worst by 56%. Our own sum over the triangles stands in for the orbits where the usual sheets failed, where ρλ differs over tenfold between directions, or where the tensors at 0 and 295 K lie very far apart. In PBEsol, VASP with BoltzTraP2 repeated 131 cells of up to 8 atoms within a median 2.5% for equal paths and 5% for equal times, though a tenth were over about 20% off, and the worst 73%. The finer settings moved the mean transverse magnetoresistance at 100 T nm by a median 0.3% of itself and up to 20%, where it's over 0.001%. HSE06's k-mesh is twice as coarse as the others', and neither it nor the phonons' meshes were tested.", "lab_check": "Our Hall coefficients missed their lab check, which was fixed beforehand for equal paths. In 15 nonmagnetic compounds at room temperature, two of them silicides and none an aluminide, the main method's differed from the measured ones by a median 59%, with one sign wrong, and 5 of 14 elements' signs were wrong too. For equal times the compounds' differed by 57%, with no sign wrong. With the phonons' own scattering they differed by 39%, with no sign wrong, in the 14 that gave a value. Most of the measurements are of films or were read off figures, and three doubtful ones were left out. Other studies of three of our worst misses, which we looked for only afterwards, differ from those used by up to tenfold and lie nearer to ours, so these figures may overstate our errors up to twofold.", "series": ["The Se–Ta system: Hall coefficients"], "doubts": ["Dispersion may matter to its structure, and was left out, so any weakly bound layers or chains may lie too far apart.", "Some of these results are doubtful; see the notes after them."], "with_the_phonons'_scattering": "Its phonons weren't calculated, so its stability is unchecked too.", "Hall_coefficient_at_295_K_for_assumed_scattering_1e-10_m3_C": {"r²SCAN": {"equal_mean_free_paths": {"field along a": -5.47, "field along c": -0.895, "mean": -3.95}, "equal_relaxation_times": {"field along a": 1.57, "field along c": 4.99, "mean": 2.71}}, "PBEsol": {"equal_mean_free_paths": {"field along a": -5.61, "field along c": -2.07, "mean": -4.43}, "equal_relaxation_times": {"field along a": 1.76, "field along c": 2.81, "mean": 2.11}}, "LAK": {"equal_mean_free_paths": {"field along a": -6.27, "field along c": -0.556, "mean": -4.36}, "equal_relaxation_times": {"field along a": 0.462, "field along c": 4.89, "mean": 1.94}}, "HSE06": {"equal_mean_free_paths": {"field along a": -7.0, "field along c": 0.277, "mean": -4.58}, "equal_relaxation_times": {"field along a": 0.425, "field along c": 4.65, "mean": 1.83}}, "r²SCAN with spin–orbit coupling": {"equal_mean_free_paths": {"field along a": -17.1, "field along c": 6.95, "mean": -9.06}, "equal_relaxation_times": {"field along a": -4.29, "field along c": 17.7, "mean": 3.03}}}, "its_mean_for_equal_paths": {"sign": "All 5 methods with a value have it negative, though they share that assumption.", "range_across_methods_1e-10_m3_C": 5.11, "as_percent_of_their_mean_size": 97.0, "equal_times_give_the_opposite_sign_in": ["r²SCAN", "PBEsol", "LAK", "HSE06", "r²SCAN with spin–orbit coupling"]}, "by_band_in_r²SCAN_for_equal_paths": {"about": "The bands near the Fermi level, upwards in energy, but for those with next to no part. Two that a screw axis sticks together on a face of the zone count as one.", "bands": [{"percent_of_the_conductivity": 0.2, "part_of_the_mean_Hall_coefficient_1e-10_m3_C": 0.038}, {"percent_of_the_conductivity": 42.5, "part_of_the_mean_Hall_coefficient_1e-10_m3_C": 4.44}, {"percent_of_the_conductivity": 57.4, "part_of_the_mean_Hall_coefficient_1e-10_m3_C": -8.43}]}, "magnetoresistance": {"about": "The rise of the resistivity in a field, in % and to no finer than 0.001, for equal paths. It depends only on the field times the path. A mean is over fields and currents along x, y and z. These values have no lab check.", "transverse_mean": {"r²SCAN": {"100 T nm": 2.5, "1000 T nm": 76.0}, "PBEsol": {"100 T nm": 2.3, "1000 T nm": 69.0}, "LAK": {"100 T nm": 2.6, "1000 T nm": 78.0}, "HSE06": {"100 T nm": 2.3, "1000 T nm": 74.0}, "r²SCAN with spin–orbit coupling": {"100 T nm": 2.4, "1000 T nm": 74.0}}, "longitudinal_mean": {"r²SCAN": {"100 T nm": 0.76, "1000 T nm": 19.0}, "PBEsol": {"100 T nm": 0.68, "1000 T nm": 15.0}, "LAK": {"100 T nm": 0.77, "1000 T nm": 19.0}, "HSE06": {"100 T nm": 0.75, "1000 T nm": 20.0}, "r²SCAN with spin–orbit coupling": {"100 T nm": 0.68, "1000 T nm": 17.0}}, "in_r²SCAN_at_100_T_nm": {"field along x": {"current along x": 0.71, "current along y": 1.2, "current along z": 2.3}, "field along y": {"current along x": 1.2, "current along y": 0.71, "current along z": 2.3}, "field along z": {"current along x": 3.9, "current along y": 3.9, "current along z": 0.86}}}, "Fermi_surface": {"r²SCAN": {"rho_lambda_1e-16_ohm_m2": {"along a": 17.5, "along c": 42.5, "mean": 21.8}, "mean_speed_1e5_m_s": 3.23, "ballistic_conductance_1e15_S_m2": {"(001)": 0.203, "(100)": 0.406, "(110)": 0.371, "(101)": 0.393, "(111)": 0.368}}, "PBEsol": {"rho_lambda_1e-16_ohm_m2": {"along a": 18.8, "along c": 33.2, "mean": 22.0}, "mean_speed_1e5_m_s": 3.04, "ballistic_conductance_1e15_S_m2": {"(001)": 0.233, "(100)": 0.382, "(110)": 0.353, "(101)": 0.374, "(111)": 0.354}}, "LAK": {"rho_lambda_1e-16_ohm_m2": {"along a": 17.8, "along c": 41.4, "mean": 22.0}, "mean_speed_1e5_m_s": 3.31, "ballistic_conductance_1e15_S_m2": {"(001)": 0.207, "(100)": 0.4, "(110)": 0.365, "(101)": 0.388, "(111)": 0.363}}, "HSE06": {"rho_lambda_1e-16_ohm_m2": {"along a": 17.9, "along c": 41.3, "mean": 22.1}, "mean_speed_1e5_m_s": 3.65, "ballistic_conductance_1e15_S_m2": {"(001)": 0.207, "(100)": 0.399, "(110)": 0.363, "(101)": 0.387, "(111)": 0.361}}, "r²SCAN with spin–orbit coupling": {"rho_lambda_1e-16_ohm_m2": {"along a": 21.9, "along c": 52.1, "mean": 27.1}, "mean_speed_1e5_m_s": 2.38, "ballistic_conductance_1e15_S_m2": {"(001)": 0.161, "(100)": 0.317, "(110)": 0.305, "(101)": 0.308, "(111)": 0.302}}}, "at_0_K": {"Hall_coefficient_1e-10_m3_C": {"r²SCAN": {"equal_mean_free_paths": {"field along a": -2.82, "field along c": -5.22, "mean": -3.62}, "equal_relaxation_times": {"field along a": 1.32, "field along c": 4.77, "mean": 2.47}}}, "largest_change_of_a_component_with_finer_meshes_and_sheets_in_r²SCAN": {"equal_mean_free_paths": {"1e-10_m3_C": 0.009, "percent_of_the_largest_component": 0.2}, "equal_relaxation_times": {"1e-10_m3_C": 0.04, "percent_of_the_largest_component": 0.8}}}, "copper_calculated_likewise": {"Hall_coefficient_at_295_K_1e-10_m3_C": {"with_the_phonons'_scattering": {"r²SCAN": -0.399, "PBEsol": -0.389, "RPBE": -0.477}, "equal_mean_free_paths": {"r²SCAN": -0.357, "PBEsol": -0.358, "LAK": -0.35, "HSE06": -0.375}, "equal_relaxation_times": {"r²SCAN": -0.452, "PBEsol": -0.453, "LAK": -0.444, "HSE06": -0.472}}, "transverse_magnetoresistance_at_100_T_nm_percent": {"r²SCAN": 0.027, "PBEsol": 0.027, "LAK": 0.027, "HSE06": 0.028}}, "structure_in_r²SCAN": {"conventional_cell": {"lengths_A": [3.3752, 3.3752, 10.2859], "angles_deg": [90.0, 90.0, 90.0]}, "primitive_vectors_A": [[3.3752, 0.0, 0.0], [0.0, 3.3752, 0.0], [0.0, 0.0, 10.2859]], "fractional_sites": [["Ta", 0.5, 0.0, 0.0744], ["Ta", 0.0, 0.5, 0.9256], ["Ta", 0.5, 0.0, 0.7675], ["Ta", 0.0, 0.5, 0.2325], ["Se", 0.5, 0.0, 0.3511], ["Se", 0.0, 0.5, 0.6489]]}, "notes_on_the_results": {"doubts": ["The mean Hall coefficient's sign depends on the scattering: r²SCAN's for equal paths is the opposite of that for equal times, and so may be wrong.", "In r²SCAN its ρλ differs 2.4-fold between directions, so a polycrystal's Hall coefficient can lie far from this mean."]}, "run_times": ["r²SCAN relaxation of the crystal, with a search for lower electronic states, in our DFT code (6 atoms): 176 s on 32 vCPUs (Intel Xeon).", "r²SCAN Fermi sheets at 295 K, with their orbits in a magnetic field, in our DFT code (6 atoms): 304 s on 16 vCPUs (Intel Xeon).", "r²SCAN Fermi sheets at 0 K, with their orbits in a magnetic field, in our DFT code, 2 runs (6 atoms): 20 to 103 s each on 16 vCPUs (Intel Xeon).", "PBEsol Fermi sheets at 295 K, with their orbits in a magnetic field, in our DFT code (6 atoms): 345 s on 16 vCPUs (Intel Xeon).", "LAK Fermi sheets at 295 K, with their orbits in a magnetic field, in our DFT code (6 atoms): 328 s on 16 vCPUs (Intel Xeon).", "HSE06 Fermi sheets at 295 K, with their orbits in a magnetic field, in our DFT code (6 atoms): 434 s on 16 vCPUs (Intel Xeon).", "r²SCAN with spin–orbit coupling Fermi sheets at 295 K, with their orbits in a magnetic field, in our DFT code (6 atoms): 144 s on 16 vCPUs (AMD EPYC)."]}